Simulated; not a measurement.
{"formula": "YRhP", "space_group": "P-6m2", "property": "plasma frequency and Fermi velocity", "method": {"name": "r²SCAN", "program": "The DFT code and BoltzTraP2 26.3.1", "known_error": "In our tests on 28 metals, its plasma frequencies missed the measured ones by 13% in the median and were mostly too high, most of all in the magnets Fe and FeSn, at 1.7 and 2.6 times the measured."}, "notes": ["BoltzTraP2 interpolated the bands from 270 irreducible k-points. The sums over the Fermi surface are at 300 K, without spin–orbit coupling. The plasma frequency is Drude's, unscreened. All electrons are taken to have one mean free path λ, which isn't calculated. Correlations that make electrons heavier are left out."], "caution": "The crystal's structure or ground state is in some doubt; see the notes after the results.", "values": {"plasma_frequency_eV": 5.08, "rms_fermi_velocity_1e5_m_per_s": 5.91, "resistivity_times_mean_free_path_1e-16_ohm_m2": 12.2, "lowest_plasma_frequency_eV": 2.54, "highest_plasma_frequency_eV": 5.96, "resistivity_times_mean_free_path_along_best_axis_1e-16_ohm_m2": 9.4, "resistivity_times_mean_free_path_along_worst_axis_1e-16_ohm_m2": 29.6}, "structure": {"cell": {"a": 4.031, "c": 3.953}, "sites": [["Y", "1a", 0, 0, 0], ["Rh", "1d", "1/3", "2/3", 0.5], ["P", "1f", "2/3", "1/3", 0.5]], "relaxed_in": "r²SCAN", "starting_structure": "a calculated one from the Alexandria database"}, "ground_state": {"method": "r²SCAN", "program": "dft", "energy_above_hull_meV_per_atom": 44, "magnetic_order": "none"}, "notes_on_the_results": {"notes": ["The plasma frequency is 5.96 eV in the ab plane and 2.54 along c, with a root mean square of 5.08. On their own k-mesh, these sums have 0.52 states per eV and atom at the Fermi level.", "The resistivity times λ is 9.40 × 10⁻¹⁶ Ω m² in the ab plane and 29.6 along c, with a harmonic mean of 12.2.", "The remaining notes are on the crystal's structure and ground state.", "Another structure of this formula, one built by analogy with a form of LaRhP, in space group I4_1md, lies 35 meV per atom below the crystal."]}, "run_times": {"this_property": ["r²SCAN single point with band energies, 3 runs (3 atoms, 10×10×10 k-mesh): from 10 s (bands at 133 k-points) to 13 s (bands at 320 k-points) on 4 vCPUs (Intel Xeon), summing to 35 s.", "BoltzTraP2, band interpolation and Boltzmann transport, 2 runs (3 atoms, 3 bands): 8 s (133 irreducible k-points) and 8 s (270 irreducible k-points) on 4 vCPUs (Intel Xeon).", "Together these used 3.4 vCPU-minutes."]}}